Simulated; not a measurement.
{"formula": "Bi6ZnO7(PO4)2", "space_group": "C2", "property": "point defect", "of": {"defect": "Zn on Bi's site", "site": ["Bi", "4c", 0.0278, 0.543, 0.7444]}, "method": {"name": "HSE06 supercell at one k-point, with the atoms held where r²SCAN left them after a search in PBEsol, and corrected for its size", "program": "VASP 6.6.1, with our DFT code for the band gap and the permittivities, and pydefect 0.10.1 for the correction", "known_error": "This sort of defect wasn't checked systematically, but donors' levels deeper than 0.1 eV were 0.3 eV from measured ones on average, and anion vacancies' 0.5 eV."}, "notes": ["Only the nearest neighbours are listed, so longer bonds may be left out.", "In such a compound of Bi, HSE06's gap may be too wide as well as too narrow, and the levels' depths err with it.", "The remaining notes are on the crystal's structure and ground state.", "With spin–orbit coupling a gap in r²SCAN is usually too narrow, so it needn't be nearer the real one than the gap without."], "caution": "Some of these results are doubtful; see the notes after them.", "structure": {"cell": {"a": 15.232, "b": 5.456, "c": 17.123, "beta": 104.6}, "sites": [["Bi", "4c", 0.0219, 0, 0.4039], ["Bi", "4c", 0.0278, 0.543, 0.7444], ["Bi", "4c", 0.0709, 1.0072, 0.924], ["Bi", "4c", 0.0958, 0.5032, 0.0881], ["Bi", "4c", 0.1429, 0.0201, 0.244], ["Bi", "4c", 0.2083, 0.4855, 0.3904], ["Zn", "4c", 0.1893, 0.9761, 0.77], ["P", "4c", 0.1389, 0.4371, 0.5754], ["P", "4c", 0.2163, 0.4667, 0.8979], ["O", "2a", 0, 0.26, 0], ["O", "2a", 0, 0.7502, 0], ["O", "4c", 0.0229, 0.7373, 0.1612], ["O", "4c", 0.0327, 0.2333, 0.1595], ["O", "4c", 0.0516, 0.3837, 0.6044], ["O", "4c", 0.0688, 0.911, 0.7099], ["O", "4c", 0.0924, 0.7201, 0.3375], ["O", "4c", 0.0944, 0.2102, 0.3365], ["O", "4c", 0.1409, 0.2719, 0.5026], ["O", "4c", 0.1438, 0.7087, 0.5553], ["O", "4c", 0.1754, 0.6945, 0.8462], ["O", "4c", 0.176, 0.4502, 0.9706], ["O", "4c", 0.1808, 0.2386, 0.8438], ["O", "4c", 0.1795, -0.0239, 0.0835], ["O", "4c", 0.2063, 0.4034, 0.2646], ["O", "4c", 0.2222, 0.3598, 0.6449]], "relaxed_in": "r²SCAN", "starting_structure": "a calculated one from the Materials Project"}, "values": {"host_band_gap_eV": 4.06, "stable_charges": null, "transition_levels": [{"charges": "+2/-1", "above_valence_band_eV": null, "below_conduction_band_eV": null}]}, "ground_state": {"method": "r²SCAN", "program": "our DFT code", "energy_above_hull_meV_per_atom": 0, "magnetic_order": "none"}, "notes_on_the_results": {"notes": ["Charges from +3 to −1 were calculated, in a supercell of 144 atoms whose images lie 11.2 Å apart. There, at one mean-value k-point, away from Γ, VASP relaxed 19 defect structures with PBEsol, and then, with r²SCAN, the best at each charge that the defect held. A relaxation stops, often at its first step in the second functional, once it is predicted to gain under 4 meV more in the first or 8 meV in the second, and that gain is counted. One that runs out of steps may have up to 50 meV left. The size correction (after Kumagai and Oba) uses a static permittivity of 20 to 38 by axis. Of three sites it is on the one that is lowest at a charge of −1, by 0.02 and 0.03 eV in PBEsol. Its other charges were started only there, and on another site its levels may differ. Of the six sites that Bi has, only three were calculated.", "VASP then ran HSE06 on four of the defect's structures and on the perfect cell, with the atoms held. Those are the states that were stable in r²SCAN or might become so, and the hybrid hasn't tested any other charge. The valence-band top is the perfect cell's highest level, moved by r²SCAN's step from its k-point to the true top, and the gap of 4.1 eV is HSE06's by our DFT code. These values leave out spin–orbit coupling, which narrows the ground state's gap by 0.39 eV.", "The study in r²SCAN has these doubts. The closed shell at a charge of +1 came out unstable beside a stable open one, from whose structure it wasn't started. So a lower form or spin of it may have been missed, and its energy and levels aren't settled. The hybrid ran only on its structures, so a level beside a charge of +1 isn't settled here either.", "As the Fermi level rises through the gap, the defect's charge seems to go from +2 to −1. (+2/−1) isn't settled, and came out 1.01 eV above the valence-band top and 3.05 eV below the conduction-band bottom. It takes more than one electron at once (negative U), and there the charge +1 lies 0.25 eV higher and 0 lies 0.52 eV higher.", "Counting from the valence-band top, the study from r²SCAN's energies, in the same gap, has (+2/−1) at 0.93 eV. Not all of that study's levels are settled.", "At a charge of −1, it has 5 O at 2.04 to 2.27 Å, where Bi had 7 O at 2.23 to 2.72 Å (of which 2 O are now 3.01 to 3.38 Å away), and lies 0.5 Å off the site. At a charge of +2, with one unpaired electron and 94% of the atoms' spin on two O, it has 5 O at 2.00 to 2.22 Å, where Bi had 7 O at 2.23 to 2.72 Å (of which 3 O are now 2.97 to 3.26 Å away), and lies 0.7 Å off the site, and one O atom has moved 1.7 Å off its site, and two O have formed a bond of 1.35 Å.", "At a charge of +2, HSE06 leaves a force of 1.5 eV/Å, net of any in the perfect cell, on an atom, so that state might gain up to some tenths of an eV by relaxing.", "The remaining notes are on the crystal's structure and ground state.", "The ground state's band edges weren't searched for again with spin–orbit coupling, so its gap with that may be too wide.", "Without spin–orbit coupling, a wide gap in r²SCAN of an oxide of Bi is typically within about 10% of the measured edge of absorption."]}, "run_times": {"this_property": ["Our DFT code, r²SCAN single point, 2 runs (48 atoms): 20 s (25 k-points) and 49 s (80 k-points) on 16 vCPUs (AMD EPYC).", "Our DFT code, HSE06 single point with band energies (48 atoms, 12 k-points, bands at 5 k-points): 7.1 min on 32 vCPUs (AMD EPYC).", "Our DFT code, r²SCAN single point with band energies (48 atoms, 36 k-points, bands at 4 k-points): 28 s on 16 vCPUs (AMD EPYC).", "Our DFT code, r²SCAN DFPT Γ-point phonons, permittivity and Born charges with their ground state (48 atoms, 25 k-points, further k-points of its own for the field's response): 9.5 min on 16 vCPUs (AMD EPYC).", "pydefect, finite-size charge corrections, 30 runs: 3 to 9 s each on 4 vCPUs (AMD EPYC), summing to 1.9 min.", "Its runs, timed or not, include those on the perfect crystal, and the semilocal search for the defect's structures."]}}